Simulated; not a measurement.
{"step": "MoCl5* → MoCl4* + Cl*", "covered_by": "Cl*, 9 in the cell, or 8.0 a nm²", "face": "Mo(110)", "about": "Part of a network of reactions for the thermal atomic layer deposition of Mo on itself. The slab was cut from the crystal at rev-vdW-DF2's lattice (a = 3.149 Å), and is 6.7 Å thick, with its lowest 50% of atoms held. In rev-vdW-DF2's tests of this slab with Cl, CO and an adatom, a finer k-mesh than the energies' moved an energy of adsorption by up to 0.03 eV (1.5%), a wider cell (where the site was the same) by 0.02 eV (0.8%), and more held layers by 0.02 eV (0.9%), where the percentages are of those energies' mean size. ", "method": "Plane-wave PAW DFT in our DFT code. rev-vdW-DF2 made the structures and vibrations, from starts that learned potentials proposed, and r²SCAN+rVV10, optB88-vdW and RPBE are single points on those structures. optB88-vdW is close kin to rev-vdW-DF2, so their agreement shows little. RPBE has no dispersion, so it binds large fragments too weakly, to the slab and to each other. A star marks what is adsorbed. Energies are electronic, with no zero-point energy unless they say so. PET-MAD ran with D3 dispersion. The slab is Mo64, with its lowest 32 atoms held, in a cell of 1.12 nm² by 27.5 Å, with a dipole correction. Its k-mesh is 2×2 shifted for structures and 3×3 for energies, which are extrapolated from a Gaussian smearing of 0.2 eV. Each energy had a search for lower electronic states. rev-vdW-DF2's also tested for a magnet, and the other methods have spin only where it found one. In a bond or a structure the slab's atoms are marked (s) and the layer's (l), and z is from the slab's highest atom under the layer alone. Atoms count as bonded within 1.22 times the sum of their covalent radii plus 0.1 Å, and hollows of different stacking aren't told apart. Wavenumbers are with the slab held still, so by the reduced mass the stretch of a bond to one of its atoms is too low, by up to about half where that atom is much the lighter. The layer is held still too, so the stretch of a heavy atom's bond to one of its light atoms can be several times too low. The layer's copies are spectators, and whatever the equation names is added to them. Every structure has that same count, which stay whole on the slab but are arranged anew, and its energy is taken against the layer alone, as its own search arranged it, which needn't be the lowest way. What is added can squeeze the spectators into the rest of a small cell, which can cost more than on a wide face at this coverage. Only a metal atom that is added, bare or in a complex, may bond to spectators, and not if one of its ligands is their like. Any other bond to one counts as another species, and so as another step. Whether such a layer would form, or last at a process's temperature, isn't tested here. Each reactant and product is at its lowest found, in a cell of its own with the whole layer. But MoCl5* was sought by landing the free molecule, so a lower form may lie behind a barrier. A path may pass through such a form, and the values still count from the given one.", "the_layer_alone_in_rev-vdW-DF2": {"copies_by_their_bonds": {"Cl to 3 Mo": 8, "Cl to 4 Mo": 1}}, "search": "The learned potential PET-MAD began 18 scans and 40 guesses with the bonds half made, tried tops in 32 further arrangements of the spectators, and refined the lowest. DFT tried 2 of its lowest paths, and a lower one may exist. Moves between sites, of the spectators too, are taken to be faster than the step.", "known_errors": ["Against 15 barriers of small molecules on Ru, Rh, Ir and NiAl, derived from measurements (three are those of functionals that match molecular beams, one of them RPBE), the mean absolute error was 0.41 eV (46% of the mean size) in rev-vdW-DF2, 0.50 (55%) in r²SCAN+rVV10, 0.35 (39%) in optB88-vdW and 0.16 (18%) in RPBE. On average rev-vdW-DF2 put the 7 from the gas 0.56 eV (77%) too low, the 5 splittings on the surface 0.29 eV (31%) too low and the 3 recombinations 0.28 eV (22%) too high. In rev-vdW-DF2, 29 differences between them of over 0.2 eV (0.87 on average) were 58% off, and 86% had the right sign. So rev-vdW-DF2 missed our pass mark (0.2 eV and 25%, with differences under 50% off and 85% right in sign). RPBE met it. Trends between faces are barely tested. No measured case had a halogen, a precursor or a large ligand, or was on Mo or a silicide.", "In all 26 whole reactions that were checked against tabulated enthalpies (of metal halides, carbonyls and RuO₄), all four methods put the way from the gaseous precursor to the film too far uphill, by a mean 1.6 to 1.9 eV a molecule (47% to 57% of the mean size). Their spread doesn't show this error, and how it's shared among the steps is unknown.", "That check is of clean faces. Among spectators only two values were checked, water's binding among O on Ru and CO's barrier to burning among O on Rh (with 0.44 of a layer, against the measured 0.5), and the mean absolute error was 0.18 eV (20% of the mean size) in rev-vdW-DF2, 0.33 (37%) in r²SCAN+rVV10, 0.18 (21%) in optB88-vdW and 0.27 (30%) in RPBE. These are too few for a pass.", "A lower arrangement may exist. A fragment that is no step's reactant has seldom had such a start.", "Of 161 random states and tops on covered faces, a search twice as long from another seed found one lower by over 0.1 eV for 29 (18%), by 1.12 eV at most, and only a higher one for 25. It found one for 1 of the 2 that had none.", "In 14 random cases with no spin in the narrower cells, VASP's r²SCAN+rVV10 gave the saddles' heights over their two ends within 0.008 eV of this program's on average (1.0% of their mean size), and 0.04 eV at worst."], "outcome": "The top is a saddle that was converged on DFT's forces, with a negative curvature along its mode. DFT relaxations from its two sides gave the structures before and after it. Those could stop at 0.05 eV/Å, so either may be a shelf and no true minimum.", "top_above_the_reactants_eV": {"covered": {"r²SCAN+rVV10": 0.52, "optB88-vdW": 0.61, "RPBE": 0.94}}, "top_above_the_free_molecule_eV": {"covered": {"r²SCAN+rVV10": -1.09, "optB88-vdW": -0.59, "RPBE": 1.3, "signs": "differ, but only by RPBE's"}}, "top_above_the_products_eV": {"covered": {"r²SCAN+rVV10": 0.7, "optB88-vdW": 0.75, "RPBE": -0.55}}, "reaction_energy_eV": {"covered": {"r²SCAN+rVV10": -0.19, "optB88-vdW": -0.14, "RPBE": 1.48, "signs": "differ, but only by RPBE's"}, "clean": {"rev-vdW-DF2": -1.35, "r²SCAN+rVV10": -1.32, "optB88-vdW": -1.41, "RPBE": -1.34}}, "rates": {"about": "By transition-state theory, at kT/h over the highest in free energy of the top and the two sides, with no tunnelling, diffusion or count of equivalent paths. Where two fragments meet, a constant is per site, and is to be multiplied by both coverages. The adsorbate's atoms vibrate harmonically on a rigid slab, with imaginary modes and those under 50 cm⁻¹ raised to that, which understates the entropy of what is loosely bound. They leave out the layer's own vibrations and the entropy of its arrangements.", "°C": [200, 300, 400], "forward": {"rev-vdW-DF2_zero_point_change_to_the_top_eV": -0.01, "rev-vdW-DF2_prefactor_over_the_top_at_300_°C_per_s": "1.8e+12", "log10_rate_constant_per_s": {"rev-vdW-DF2": [6.6, 7.6, 8.3], "r²SCAN+rVV10": [6.8, 7.8, 8.5], "optB88-vdW": [5.9, 7.0, 7.8], "RPBE": [-5.7, -2.9, -0.9], "range": [12.5, 10.7, 9.4], "range_without_RPBE": [0.9, 0.8, 0.7]}}, "backward": {"rev-vdW-DF2_zero_point_change_to_the_top_eV": -0.04, "rev-vdW-DF2_prefactor_over_the_top_at_300_°C_per_s": "7.3e+14", "log10_rate_constant_per_s": {"rev-vdW-DF2": [3.5, 5.5, 7.0], "r²SCAN+rVV10": [7.8, 9.1, 10.0], "optB88-vdW": [7.3, 8.7, 9.7], "RPBE": [13.0, 13.1, 13.1], "range": [9.5, 7.6, 6.1], "range_without_RPBE": [4.3, 3.6, 3.0]}}, "from_the_gas": {"about": "Of an ideal gas that is trapped at every collision, and then either leaves or takes this step, on 15 sites a nm². It assumes a free way to where the path begins, which may be a ready hole in the layer, so the real chance may be orders of magnitude lower.", "collisions_per_site_and_s_at_10_Pa": [4900.0, 4400.0, 4100.0], "log10_chance_per_collision_if_the_way_in_is_free": {"rev-vdW-DF2": [-0.1, -0.4, -0.8], "r²SCAN+rVV10": [0.0, 0.0, 0.0], "optB88-vdW": [0.0, -0.3, -0.7], "RPBE": [-27.3, -23.6, -20.9], "range": [27.3, 23.6, 20.9], "range_without_RPBE": [0.1, 0.4, 0.8]}}}, "in_rev-vdW-DF2": {"apart": {"MoCl5*": "Cl to 2 Mo", "MoCl4*": "Mo to 4 Mo; Cl to 1 Mo (×3)", "Cl*": "Cl to 3 Mo"}, "along_the_path": {"before": {"eV_against_the_top_on_the_structures_mesh": -0.01, "parting_Mo1–Cl4_Å": 2.74, "bonded": "Cl to 1 Mo; Cl to 3 Mo"}, "top": {"eV_against_the_top_on_the_structures_mesh": 0.0, "parting_Mo1–Cl4_Å": 3.05, "bonded": "Cl to 1 Mo; Cl to 3 Mo"}, "after": {"eV_against_the_top_on_the_structures_mesh": -0.05, "parting_Mo1–Cl4_Å": 3.91, "bonded": "Cl to 1 Mo; Cl to 3 Mo"}}, "at_the_top": {"bonds_to_the_slab_Å": {"Cl3–Mo(s)": [2.61], "Cl4–Mo(s)": [2.53, 2.54, 2.62]}, "own_bonds_Å": {"Mo1–Cl2": 2.26, "Mo1–Cl3": 2.34, "Mo1–Cl5": 2.25, "Mo1–Cl6": 2.27}, "bader_charge_e": -0.9, "bader_charges_e": {"Mo1": 1.62, "Cl2": -0.46, "Cl3": -0.56, "Cl4": -0.58, "Cl5": -0.44, "Cl6": -0.47}, "work_function_eV": {"the_layer_alone": 4.59, "with_it": 5.13}, "moment_of_the_cell_μB": 2.29, "wavenumbers_cm-1": "18i 20 25 38 51 64 89 89 104 123 147 181 209 233 272 365 396 404", "to_the_nearest_spectators_Å": ["Cl3–Cl(l) 3.07", "Cl4–Cl(l) 3.07", "Cl4–Cl(l) 3.13"]}}, "notes": ["MoCl5* is bound differently on the clean face (Mo to 4 Mo; Cl to 3 Mo (×4)), so the two faces' values are of unlike states.", "The clean face's top is no saddle.", "The two faces' tops are bound in unlike ways, so their difference includes a change of path.", "Where a top lies below the reactants or the products, the barrier is only the rise to the higher of those.", "In RPBE the reactant lies above the free molecule at this structure, so barriers and rates from that state mean little there."], "doubts": ["The barrier to getting through the layer from the gas has no estimate here, and may be what limits this step.", "Some of these results are doubtful; see the notes after them."], "notes_on_the_results": {"doubts": ["In rev-vdW-DF2 2 of 6 starts of MoCl5* didn't stay as they were. The lowest of those became MoCl4* + Cl*, 0.10 eV below the given state, which may be short-lived.", "In rev-vdW-DF2 2 of 4 starts of MoCl5* on the clean face didn't stay as they were. The lowest of those became MoCl* + 4 Cl*, 1.61 eV below the given state, which may be short-lived.", "On PET-MAD 62 of 64 starts of MoCl5* on the clean face broke up, so it may split as it lands. Its state is only the lowest that stayed whole.", "In rev-vdW-DF2 4 of 6 starts of MoCl4* didn't stay as they were. The lowest of those bonded to a spectator, or changed or pushed off one, 0.40 eV below the given state, which may be short-lived.", "In rev-vdW-DF2 4 of 5 starts of MoCl4* on the clean face didn't stay as they were. The lowest of those became MoCl2* + 2 Cl*, 0.98 eV below the given state, which may be short-lived.", "On PET-MAD 63 of 64 starts of MoCl4* on the clean face broke up, so it may split as it lands. Its state is only the lowest that stayed whole.", "In rev-vdW-DF2 the minimum just after the top is shallow, and lies about 1.06 eV above the products' own states. The way on from there wasn't followed, so the barrier may be too low."]}, "run_times": ["a search for a fragment's layers with the learned potential PET-MAD (80 atoms): 1,005 s on 16 vCPUs (AMD EPYC).", "anneals by molecular dynamics, and relaxations with a learned potential, and not DFT (73 atoms): 76 s on one shared H100.", "relaxations with a learned potential, and not DFT (73 atoms): 2 s on one shared H100.", "rev-vdW-DF2 relaxation of a slab in our DFT code, 5 runs (73 atoms): 45 to 75 s each on 16 vCPUs (AMD EPYC).", "rev-vdW-DF2 single point on a slab in our DFT code, with a search for lower electronic states, 4 runs (73 to 79 atoms): 24 to 270 s each on 16 vCPUs (AMD EPYC).", "a search for a fragment's poses with the learned potential PET-MAD (70 atoms): 334 s on 16 vCPUs (AMD EPYC).", "a search for a step's saddles with the learned potential PET-MAD, 2 runs (70 to 79 atoms): 500 to 656 s each on 16 vCPUs (AMD EPYC).", "a search for a fragment's poses among spectators with the learned potential PET-MAD (79 atoms): 262 s on 16 vCPUs (AMD EPYC).", "rev-vdW-DF2 search for a saddle and its ends in our DFT code, with the learned potential PET-MAD choosing the steps (79 atoms): 1,072 s on 16 vCPUs (AMD EPYC).", "r²SCAN+rVV10 single point on a slab in our DFT code, with a search for lower electronic states, 2 runs (73 to 79 atoms): 129 to 372 s each on 16 vCPUs (AMD EPYC).", "optB88-vdW single point on a slab in our DFT code, with a search for lower electronic states, 2 runs (73 to 79 atoms): 62 to 222 s each on 16 vCPUs (AMD EPYC).", "RPBE single point on a slab in our DFT code, with a search for lower electronic states, 2 runs (73 to 79 atoms): 37 to 176 s each on 16 vCPUs (AMD EPYC).", "rev-vdW-DF2 force constants of an adsorbate by finite differences in our DFT code (79 atoms): 862 s on 16 vCPUs (AMD EPYC)."]}